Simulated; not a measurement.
{"formula": "MoRh2B4", "space_group": "Immm", "property": "Bader charges", "method": {"name": "r²SCAN, with Bader's analysis of the density", "program": "our DFT code", "known_error": "In our tests on over 100 crystals, our DFT code's and VASP's mean charges of an element differed by 0.01 e in the median, and by about 0.3 e at most, in perchlorates, where our DFT code's match a calculation with all the electrons."}, "notes": ["Sites are numbered by element in the order of the structure's list, and are given only where an element's atoms differ by 0.05 e or more.", "A Bader charge is not an oxidation state: in a salt it's usually smaller, and in an alloy it also counts how the atoms share the space.", "Our own script averages the atoms' charges, and gives any maximum of the density on a bond between two like atoms of a non-metal or metalloid to those atoms.", "Electrons between the atoms, as in an electride, count as an atom's unless the density has a maximum there."], "structure": {"cell": {"a": 3.128, "b": 3.22, "c": 12.886}, "sites": [["Mo", "2a", 0, 0, 0], ["Rh", "4j", 0.5, 0, 0.1831], ["B", "4i", 0, 0, 0.4303], ["B", "4j", 0.5, 0, 0.3548]], "relaxed_in": "r²SCAN", "starting_structure": "a calculated one from the Alexandria database"}, "values": {"mean_charges_e": {"Mo": 1.15, "Rh": -0.07, "B": -0.25}, "charges_of_unlike_sites_e": {"B1": -0.38, "B2": -0.12}, "mean_basin_volumes_Å3": {"Mo": 11.4, "Rh": 12.9, "B": 6.9}}, "ground_state": {"method": "r²SCAN", "program": "our DFT code", "energy_above_hull_meV_per_atom": 64, "magnetic_order": "none"}, "run_times": {"this_property": ["Our DFT code, r²SCAN single point with Bader charges (7 atoms, 1,280 k-points): 21 s on 4 vCPUs (AMD EPYC)."]}}